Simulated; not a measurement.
{"material": "amorphous Ga₀.₈Nb₀.₂O₁.₇ on monolayer MoS₂", "family": "amorphous insulators on monolayer channels", "design": {"channel": "MoS2", "host": "Ga", "guest": "Nb", "share": 0.2, "nitrogen": 0}, "what": "one periodic stack of amorphous Ga₀.₈Nb₀.₂O₁.₇ and monolayer MoS₂, with two interfaces", "formula": "Ga40Mo12Nb10H8O89S24", "method": "A stack is periodic, with one perfect trigonal prismatic sheet of 12 formula units between the two faces of a film of the insulator. The film was melted and quenched alone by the learned potential PET-MAD, with every mass set to 25 u, and four hydrogens on each face, which extra anions balance (two H₂O in an oxide). Restraints kept it within 21 Å, the anions apart, and each hydrogen on an anion near its face. That potential, with D3's dispersion, laid the sheet on the film and set the stack's height. Then r²SCAN+rVV10 relaxed its atoms for up to about eight steps at Γ, and r²SCAN at one other k-point lined up the sheet and the film's middle by the potentials at their atoms. The insulator's edges are medians over 6 cells of the glass alone, which PET-MAD quenched and r²SCAN relaxed. They are from PBE0 with 1/ε∞ of exact exchange, in one snapshot of PET-MAD's zero-point and 300 K vibrations. The sheet is cut from the 2H crystal, as r²SCAN+rVV10 relaxes that. Its edges are the free sheet's in HSE06, each moved as spin–orbit coupling moves r²SCAN's. The code is our DFT code, but for the crystal, the spin–orbit shifts and the glass's ε∞, which are VASP's.", "check_against_measurements": {"summary": "This method failed its check, against 20 barriers for holes by photoemission on MoS₂ and WS₂ of one or more layers. A change of insulator was 1.31 eV off (root mean square), where 0.5 was allowed and predicting no change gives 1.28. The values were 1.0 eV off, and the worst, one each of TiO₂ and ZnO, 2.5 eV. Three changes of channel on silica were 0.95 eV off, against 0.57. Six conduction edges by internal photoemission were from 0.4 eV too low to 1.4 eV too high. These figures are from before hydrogen was tethered to the anions in the melt. The channel's gap, which the barrier for electrons subtracts, is unchecked, as are the density, the permittivity and the bonds.", "properties": {}}, "caveats": ["The barriers rest on the dipoles of the film's faces, which the potential and the assumed amount of hydrogen set, and the standard errors leave that out. The potential feels no long-range field, and nothing keeps a film unpolarised. So a stack's barriers are for the film's middle, between faces whose own can differ by 2 eV. An insulator that is grown on a sheet may meet it quite differently, and its screening of the sheet's gap isn't included.", "A stack has a gap if r²SCAN gives it over 0.3 eV at its one k-point. The others are averaged in, and the mean is unsound if they are the majority.", "By our own rule, a cell is partly crystallised if its cations' strongest Bragg peak is over half a perfect crystal's. Glassy ones have 0.15 to 0.4 of it, and some lie between.", "The hybrid's gaps of these glasses can miss those of real films by about 2 eV either way. Silica's is 9.9 eV against a measured 8.9 (Afanas'ev and Stesmans, 2000).", "The quick quench leaves defects in some films, such as molecules of water, or silicon with under four anions."], "this_stack": {"electron_barrier_ev": 0.283, "hole_barrier_ev": 3.038, "r2scan_gap_at_one_k_point_ev": 1.694}, "mean_of_all_stacks": {"electron_barrier_ev": 0.733, "hole_barrier_ev": 2.585, "percent_with_a_gap": 100.0}, "partly_crystallised": false, "strongest_bragg_peak_of_the_cations": 0.207, "closest_pair_across_without_hydrogen": {"atoms": "S–O", "angstrom": 2.92}, "hydrogens_on_no_anion": 0, "oxygens_with_two_or_more_hydrogens": 1, "quench_ps": 15.3, "structure_from_learned_potential": {"lattice_angstrom": [[11.0, 0.0, 0.0], [-5.5, 9.526, 0.0], [0.0, 0.0, 25.839]], "sites_fractional": [["Mo", 0.1551, 0.6499, 0.0598], ["S", 0.8209, 0.3162, 0.0003], ["S", 0.8233, 0.3163, 0.1206], ["Mo", 0.3209, 0.9832, 0.0608], ["S", 0.9871, 0.6501, 0.0007], ["S", 0.9891, 0.6484, 0.1213], ["Mo", 0.1535, 0.1484, 0.0611], ["S", 0.8219, 0.8166, 0.0012], ["S", 0.8197, 0.8161, 0.1216], ["Mo", 0.3232, 0.4832, 0.0592], ["S", 0.987, 0.1472, 0.0006], ["S", 0.9877, 0.1505, 0.121], ["Mo", 0.4884, 0.817, 0.0603], ["S", 0.1553, 0.483, 0.9992], ["S", 0.1578, 0.483, 0.1183], ["Mo", 0.4891, 0.3163, 0.061], ["S", 0.15, 0.9792, 0.0024], ["S", 0.1544, 0.983, 0.1218], ["Mo", 0.6549, 0.6501, 0.0608], ["S", 0.3221, 0.3137, 0.0007], ["S", 0.3217, 0.3177, 0.1205], ["Mo", 0.8208, 0.9826, 0.0612], ["S", 0.4902, 0.6511, 0.9999], ["S", 0.4874, 0.6497, 0.1203], ["Mo", 0.6554, 0.1497, 0.0609], ["S", 0.3218, 0.8179, 0.9999], ["S", 0.321, 0.8168, 0.1202], ["Mo", 0.8218, 0.4828, 0.061], ["S", 0.489, 0.1499, 0.0009], ["S", 0.4889, 0.1501, 0.1212], ["Mo", 0.9861, 0.8147, 0.0621], ["S", 0.6552, 0.4833, 0.0008], ["S", 0.655, 0.4841, 0.1212], ["Mo", 0.9883, 0.3155, 0.0597], ["S", 0.6559, 0.9841, 0.0007], ["S", 0.654, 0.983, 0.1211], ["Ga", 0.8017, 0.8082, 0.4419], ["Ga", 0.0021, 0.0693, 0.786], ["Nb", 0.4513, 0.4936, 0.7513], ["O", 0.5356, 0.7473, 0.4394], ["O", 0.7516, 0.635, 0.4108], ["Nb", 0.0481, 0.6149, 0.8242], ["O", 0.7658, 0.4309, 0.6972], ["O", 0.1067, 0.2559, 0.6384], ["O", 0.7922, 0.5225, 0.507], ["Ga", 0.1864, 0.6993, 0.7024], ["Ga", 0.7532, 0.6415, 0.3379], ["O", 0.7565, 0.1755, 0.3852], ["O", 0.5393, 0.9781, 0.6107], ["O", 0.767, 0.4278, 0.2302], ["Ga", 0.2463, 0.2354, 0.6822], ["Nb", 0.2044, 0.6031, 0.3775], ["O", 0.2814, 0.1403, 0.6305], ["O", 0.0309, 0.8314, 0.5385], ["O", 0.0557, 0.4175, 0.4062], ["O", 0.3823, 0.3085, 0.3467], ["O", 0.5839, 0.6948, 0.3416], ["O", 0.031, 0.0272, 0.856], ["O", 0.741, 0.948, 0.6817], ["O", 0.355, 0.7839, 0.535], ["Ga", 0.1889, 0.4457, 0.6488], ["Ga", 0.7378, 0.42, 0.7721], ["O", 0.3808, 0.7527, 0.3412], ["O", 0.0943, 0.7742, 0.8663], ["Nb", 0.405, 0.12, 0.7655], ["O", 0.7169, 0.7592, 0.8271], ["Ga", 0.5962, 0.3694, 0.2597], ["O", 0.7821, 0.698, 0.7002], ["O", 0.9938, 0.9208, 0.4289], ["O", 0.8984, 0.5575, 0.5982], ["Ga", 0.4015, 0.8539, 0.2808], ["O", 0.0818, 0.6001, 0.5209], ["Nb", 0.3396, 0.1379, 0.3046], ["O", 0.2806, 0.0705, 0.9091], ["Ga", 0.2974, 0.9084, 0.4097], ["Ga", 0.5675, 0.9577, 0.6829], ["O", 0.5973, 0.9694, 0.3073], ["O", 0.3985, 0.2847, 0.7291], ["O", 0.0261, 0.7028, 0.2573], ["Ga", 1.0, 0.181, 0.542], ["O", 0.8588, 0.2249, 0.6906], ["O", 0.8407, 0.5287, 0.3311], ["O", 0.539, 0.1303, 0.6831], ["Ga", 0.7413, 0.7961, 0.6504], ["Ga", 0.8578, 0.6825, 0.5481], ["O", 0.0345, 0.1842, 0.3677], ["O", 0.9806, 0.8793, 0.7707], ["O", 0.3621, 0.8044, 0.6718], ["O", 0.9052, 0.8187, 0.3266], ["O", 0.1162, 0.1008, 0.5415], ["Ga", 0.0847, 0.8313, 0.3105], ["O", 0.6043, 0.5167, 0.2959], ["O", 0.1149, 0.5119, 0.8585], ["O", 0.7553, 0.763, 0.5098], ["Ga", 0.9823, 0.9957, 0.3631], ["Ga", 0.1202, 0.9867, 0.5926], ["Ga", 0.2154, 0.5365, 0.5316], ["O", 0.3278, 0.5173, 0.3822], ["O", 0.2279, 0.4367, 0.4774], ["O", 0.5603, 0.2161, 0.3024], ["Ga", 0.6644, 0.1595, 0.4472], ["O", 0.3146, 0.9567, 0.2808], ["O", 0.8094, 0.0137, 0.7894], ["Nb", 0.1961, 0.9802, 0.854], ["O", 0.1771, 0.6993, 0.7735], ["O", 0.5384, 0.697, 0.7493], ["O", 0.534, 0.873, 0.8531], ["O", 0.8505, 0.0778, 0.5874], ["O", 0.4943, 0.4373, 0.4466], ["Nb", 0.6247, 0.8736, 0.7915], ["O", 0.3342, 0.4454, 0.6874], ["O", 0.62, 0.0264, 0.5024], ["Ga", 0.7244, 0.2688, 0.6635], ["O", 0.1366, 0.0285, 0.3145], ["O", 0.5685, 0.7536, 0.6135], ["O", 0.0983, 0.5412, 0.3182], ["Nb", 0.5861, 0.8492, 0.3689], ["O", 0.9067, 0.416, 0.7865], ["Ga", 0.0621, 0.9125, 0.7053], ["Ga", 0.4089, 0.7719, 0.604], ["O", 0.2751, 0.7252, 0.4386], ["O", 0.6235, 0.5108, 0.7705], ["Ga", 0.6021, 0.6771, 0.5557], ["O", 0.0687, 0.1, 0.7153], ["O", 0.81, 0.2991, 0.4916], ["O", 0.1554, 0.2773, 0.895], ["O", 0.1038, 0.4995, 0.6978], ["Ga", 0.1884, 0.8028, 0.5293], ["O", 0.3557, 0.9808, 0.8186], ["Ga", 0.4135, 0.546, 0.4528], ["O", 0.0602, 0.2708, 0.7856], ["Ga", 0.4059, 0.254, 0.4145], ["O", 0.3447, 0.4632, 0.8085], ["O", 0.1559, 0.7784, 0.3661], ["O", 0.8668, 0.2911, 0.2965], ["O", 0.2484, 0.9446, 0.4764], ["O", 0.4379, 0.5923, 0.5245], ["O", 0.9612, 0.1544, 0.4742], ["O", 0.9693, 0.9289, 0.6409], ["O", 0.3281, 0.4855, 0.2672], ["O", 0.358, 0.0826, 0.3786], ["O", 0.5874, 0.2454, 0.7865], ["O", 0.2654, 0.9836, 0.711], ["Ga", 0.6835, 0.1631, 0.3188], ["O", 0.2289, 0.1944, 0.442], ["Ga", 0.1115, 0.2786, 0.4361], ["Ga", 0.3646, 0.0299, 0.6453], ["O", 0.7765, 0.9213, 0.3911], ["O", 0.5023, 0.9618, 0.4154], ["Ga", 0.9251, 0.1022, 0.6595], ["O", 0.5901, 0.2788, 0.435], ["O", 0.7323, 0.6602, 0.6009], ["O", 0.5431, 0.9564, 0.7527], ["O", 0.0339, 0.3655, 0.5576], ["O", 0.8615, 0.5979, 0.8069], ["Nb", 0.8977, 0.428, 0.5426], ["O", 0.2591, 0.5833, 0.6012], ["Ga", 0.9789, 0.3438, 0.7416], ["Nb", 0.9286, 0.5114, 0.274], ["O", 0.3669, 0.7379, 0.2272], ["O", 0.2545, 0.1296, 0.8002], ["Ga", 0.8031, 0.7102, 0.7746], ["Ga", 0.4668, 0.8486, 0.4762], ["Ga", 0.1299, 0.0258, 0.4776], ["O", 0.0881, 0.499, 0.2219], ["O", 0.4018, 0.2582, 0.2459], ["Ga", 0.1691, 0.3849, 0.8399], ["Ga", 0.6911, 0.085, 0.5677], ["O", 0.2421, 0.9085, 0.5951], ["Ga", 0.8595, 0.6028, 0.6626], ["Ga", 0.6762, 0.4705, 0.4504], ["O", 0.0422, 0.7333, 0.6851], ["Ga", 0.4299, 0.4946, 0.325], ["O", 0.7471, 0.2703, 0.5921], ["Ga", 0.9416, 0.2837, 0.3596], ["H", 0.167, 0.5955, 0.2178], ["H", 0.3753, 0.6582, 0.2397], ["H", 0.3413, 0.4252, 0.2434], ["H", 0.1347, 0.4565, 0.2407], ["H", 0.468, 0.9081, 0.8521], ["H", 0.2439, 0.285, 0.9043], ["H", 0.0663, 0.1155, 0.8771], ["H", 0.7906, 0.8194, 0.851]]}, "structure_after_r2scan": {"lattice_angstrom": [[11.0, 0.0, 0.0], [-5.5, 9.526, 0.0], [0.0, 0.0, 25.839]], "sites_fractional": [["Mo", 0.1061, 0.576, 0.0601], ["S", 0.7721, 0.2429, 0.0004], ["S", 0.7743, 0.2431, 0.1214], ["Mo", 0.2728, 0.9099, 0.0607], ["S", 0.9384, 0.5759, 0.0003], ["S", 0.9409, 0.576, 0.1213], ["Mo", 0.1059, 0.0759, 0.0609], ["S", 0.7727, 0.7424, 0.0007], ["S", 0.7726, 0.7429, 0.1218], ["Mo", 0.2733, 0.4098, 0.0605], ["S", 0.9394, 0.0752, 0.0], ["S", 0.9397, 0.0768, 0.1212], ["Mo", 0.4395, 0.7432, 0.0607], ["S", 0.1065, 0.4097, 0.9997], ["S", 0.106, 0.408, 0.1199], ["Mo", 0.4399, 0.2426, 0.0614], ["S", 0.104, 0.9076, 0.0011], ["S", 0.1063, 0.9098, 0.1216], ["Mo", 0.606, 0.5763, 0.0613], ["S", 0.2742, 0.2432, 0.0012], ["S", 0.2725, 0.2431, 0.1214], ["Mo", 0.7729, 0.9095, 0.061], ["S", 0.4404, 0.5769, 0.0003], ["S", 0.4388, 0.5765, 0.1214], ["Mo", 0.6066, 0.0761, 0.0614], ["S", 0.2733, 0.7438, 0.9998], ["S", 0.2716, 0.7425, 0.1202], ["Mo", 0.773, 0.4095, 0.0613], ["S", 0.4411, 0.0767, 0.001], ["S", 0.4394, 0.0755, 0.1219], ["Mo", 0.939, 0.7422, 0.0615], ["S", 0.6062, 0.4095, 0.0009], ["S", 0.606, 0.4095, 0.1219], ["Mo", 0.9396, 0.2424, 0.0601], ["S", 0.6067, 0.9102, 0.0006], ["S", 0.6061, 0.909, 0.1215], ["Ga", 0.8217, 0.8291, 0.4404], ["Ga", 0.0118, 0.0843, 0.7859], ["Nb", 0.4581, 0.5109, 0.7522], ["O", 0.5498, 0.7699, 0.438], ["O", 0.7705, 0.6552, 0.4097], ["Nb", 0.0528, 0.6242, 0.8232], ["O", 0.7744, 0.4447, 0.6969], ["O", 0.1155, 0.272, 0.6372], ["O", 0.8081, 0.5418, 0.5061], ["Ga", 0.1954, 0.715, 0.7022], ["Ga", 0.7785, 0.6596, 0.3371], ["O", 0.7719, 0.197, 0.3846], ["O", 0.5546, 0.9916, 0.6104], ["O", 0.7829, 0.4502, 0.2302], ["Ga", 0.2529, 0.2527, 0.6828], ["Nb", 0.2201, 0.6266, 0.3774], ["O", 0.2893, 0.1577, 0.6316], ["O", 0.0443, 0.8488, 0.5396], ["O", 0.0709, 0.4385, 0.4064], ["O", 0.3993, 0.3325, 0.347], ["O", 0.5977, 0.7173, 0.3408], ["O", 0.0273, 0.0319, 0.8557], ["O", 0.7508, 0.9626, 0.6815], ["O", 0.367, 0.8031, 0.5354], ["Ga", 0.1961, 0.4613, 0.6483], ["Ga", 0.742, 0.4313, 0.7717], ["O", 0.3966, 0.7764, 0.3424], ["O", 0.0916, 0.7796, 0.8657], ["Nb", 0.4056, 0.1346, 0.7676], ["O", 0.7256, 0.7742, 0.8261], ["Ga", 0.6122, 0.391, 0.2595], ["O", 0.7893, 0.7107, 0.6995], ["O", 0.0131, 0.9436, 0.4283], ["O", 0.9059, 0.5708, 0.5982], ["Ga", 0.4192, 0.8799, 0.2819], ["O", 0.0943, 0.6195, 0.5218], ["Nb", 0.3545, 0.1625, 0.3049], ["O", 0.2665, 0.069, 0.9118], ["Ga", 0.3116, 0.9305, 0.41], ["Ga", 0.5771, 0.9737, 0.6827], ["O", 0.6129, 0.9922, 0.3074], ["O", 0.4012, 0.2984, 0.7307], ["O", 0.0422, 0.7241, 0.257], ["Ga", 0.0156, 0.2005, 0.543], ["O", 0.869, 0.2397, 0.6904], ["O", 0.8626, 0.5466, 0.3306], ["O", 0.5498, 0.1457, 0.6819], ["Ga", 0.7489, 0.8097, 0.6504], ["Ga", 0.8716, 0.7, 0.5477], ["O", 0.0493, 0.2049, 0.368], ["O", 0.9878, 0.8933, 0.7696], ["O", 0.3714, 0.8188, 0.6716], ["O", 0.9249, 0.839, 0.3263], ["O", 0.1314, 0.1199, 0.5419], ["Ga", 0.1073, 0.8565, 0.3092], ["O", 0.6239, 0.5377, 0.2976], ["O", 0.1255, 0.5253, 0.8564], ["O", 0.7712, 0.7816, 0.508], ["Ga", 0.9983, 0.0167, 0.3624], ["Ga", 0.1308, 0.0028, 0.5927], ["Ga", 0.2276, 0.557, 0.5312], ["O", 0.343, 0.5386, 0.3823], ["O", 0.2429, 0.4578, 0.4777], ["O", 0.5745, 0.2355, 0.3014], ["Ga", 0.6759, 0.1763, 0.4464], ["O", 0.323, 0.9743, 0.2826], ["O", 0.8191, 0.0304, 0.7884], ["Nb", 0.1918, 0.9844, 0.8552], ["O", 0.1819, 0.7135, 0.7729], ["O", 0.5454, 0.7133, 0.7499], ["O", 0.5465, 0.8946, 0.8533], ["O", 0.8639, 0.0938, 0.5873], ["O", 0.5119, 0.4615, 0.4459], ["Nb", 0.6347, 0.8914, 0.7918], ["O", 0.3391, 0.4607, 0.6887], ["O", 0.633, 0.0433, 0.5025], ["Ga", 0.7356, 0.2839, 0.6629], ["O", 0.1524, 0.0528, 0.3139], ["O", 0.5781, 0.7657, 0.6133], ["O", 0.1164, 0.5636, 0.3185], ["Nb", 0.6033, 0.8713, 0.3688], ["O", 0.9101, 0.424, 0.787], ["Ga", 0.0708, 0.9276, 0.7048], ["Ga", 0.4207, 0.7883, 0.604], ["O", 0.2904, 0.7492, 0.4394], ["O", 0.6287, 0.5233, 0.7695], ["Ga", 0.6185, 0.6994, 0.554], ["O", 0.0752, 0.1158, 0.7147], ["O", 0.821, 0.3149, 0.4915], ["O", 0.1534, 0.2817, 0.8948], ["O", 0.1097, 0.5143, 0.6972], ["Ga", 0.2024, 0.8234, 0.5292], ["O", 0.3576, 0.9947, 0.8202], ["Ga", 0.4279, 0.5674, 0.4519], ["O", 0.071, 0.2858, 0.7853], ["Ga", 0.4222, 0.277, 0.4147], ["O", 0.3545, 0.477, 0.8103], ["O", 0.1693, 0.7992, 0.3668], ["O", 0.8841, 0.3133, 0.296], ["O", 0.2627, 0.9672, 0.477], ["O", 0.4549, 0.6189, 0.5227], ["O", 0.9781, 0.174, 0.475], ["O", 0.9797, 0.9438, 0.6407], ["O", 0.3476, 0.5092, 0.2675], ["O", 0.3713, 0.105, 0.3789], ["O", 0.5896, 0.2594, 0.7874], ["O", 0.274, 0.9991, 0.7117], ["Ga", 0.7006, 0.1862, 0.3179], ["O", 0.2464, 0.2198, 0.4426], ["Ga", 0.1254, 0.3005, 0.436], ["Ga", 0.374, 0.05, 0.6465], ["O", 0.7947, 0.9425, 0.3906], ["O", 0.5171, 0.9861, 0.4159], ["Ga", 0.9348, 0.1167, 0.6596], ["O", 0.6048, 0.2992, 0.4349], ["O", 0.7449, 0.679, 0.5994], ["O", 0.551, 0.9701, 0.7522], ["O", 0.0458, 0.3843, 0.5576], ["O", 0.8691, 0.6105, 0.8032], ["Nb", 0.908, 0.4437, 0.5424], ["O", 0.2731, 0.5985, 0.6008], ["Ga", 0.9876, 0.3578, 0.7419], ["Nb", 0.9478, 0.5327, 0.2714], ["O", 0.3833, 0.7632, 0.2287], ["O", 0.2517, 0.1387, 0.8014], ["Ga", 0.8101, 0.7242, 0.7736], ["Ga", 0.4789, 0.8673, 0.476], ["Ga", 0.1469, 0.051, 0.4773], ["O", 0.1151, 0.5296, 0.222], ["O", 0.4173, 0.2827, 0.2468], ["Ga", 0.1776, 0.3956, 0.8409], ["Ga", 0.7046, 0.1005, 0.5675], ["O", 0.2573, 0.9294, 0.5953], ["Ga", 0.8692, 0.6169, 0.6628], ["Ga", 0.6924, 0.4911, 0.4494], ["O", 0.0516, 0.7489, 0.6841], ["Ga", 0.4493, 0.5198, 0.3254], ["O", 0.7586, 0.2849, 0.5917], ["Ga", 0.9579, 0.306, 0.3594], ["H", 0.195, 0.6269, 0.2187], ["H", 0.3964, 0.6852, 0.2398], ["H", 0.3595, 0.4478, 0.2437], ["H", 0.1616, 0.485, 0.2395], ["H", 0.4774, 0.9261, 0.8515], ["H", 0.2378, 0.2904, 0.9099], ["H", 0.0609, 0.1178, 0.8779], ["H", 0.7994, 0.8344, 0.8501]]}, "definitions": "The barrier for holes is the channel's valence edge less the insulator's, and that for electrons is the insulator's conduction edge less the channel's. By our own rule, the glass's valence edge passes over one filled level for every 20 anions, which in oxides usually puts it 0.2 to 0.7 eV under the highest, and with nitrogen can put it further. Its conduction edge passes over up to as many empty levels that are spread over fewer than ten atoms.", "run_times": ["r²SCAN and HSE06 on the channel in our DFT code, 2 runs (3 to 12 atoms): 8 to 30 s each on 16 vCPUs (AMD EPYC, Intel Xeon).", "melt, quench and vibrations of the glass with PET-MAD, 6 runs (119 atoms): 2,538 to 2,994 s each on 4 vCPUs (AMD EPYC).", "r²SCAN relaxation of the glass in our DFT code, 6 runs (119 atoms): 226 to 784 s each on 16 vCPUs (AMD EPYC).", "levels of the glass in our DFT code, once with HSE06 and twice with dielectric-dependent PBE0, 6 runs (119 atoms): 378 to 863 s each on 16 vCPUs (AMD EPYC, Intel Xeon).", "melt and quench of the film with PET-MAD, 16 runs (147 atoms): 2,465 to 3,676 s each on 4 vCPUs (AMD EPYC).", "relaxation of the sheet on the film with PET-MAD and D3, 16 runs (183 atoms): 520 to 2,591 s each on 4 vCPUs (AMD EPYC).", "r²SCAN+rVV10 relaxation of the stack in our DFT code, 16 runs (183 atoms): 68 to 281 s each on 16 vCPUs (AMD EPYC, Intel Xeon)."]}